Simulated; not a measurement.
{"fragment": "IrH(PF3)4", "formula": "IrP4HF12", "covered_by": "CO*, 9 in the cell, or 5.6 a nm²", "face": "Ir(111)", "about": "Part of a network of reactions for the thermal atomic layer deposition of Ir on itself. The slab was cut from the crystal at rev-vdW-DF2's lattice (a = 3.859 Å), and is 11.1 Å thick, with its lowest 67% of atoms held. In rev-vdW-DF2's tests of this slab with Cl, CO and an adatom, a finer k-mesh than the energies' moved an energy of adsorption by up to 0.02 eV (1.0%), a wider cell (where the site was the same) by 0.05 eV (2.3%), and more held layers by 0.06 eV (2.9%), where the percentages are of those energies' mean size.", "method": "Plane-wave PAW DFT in our DFT code. rev-vdW-DF2 made the structures and vibrations, from starts that learned potentials proposed, and r²SCAN+rVV10, optB88-vdW and RPBE are single points on those structures. optB88-vdW is close kin to rev-vdW-DF2, so their agreement shows little. RPBE has no dispersion, so it binds large fragments too weakly, to the slab and to each other. A star marks what is adsorbed. Energies are electronic, with no zero-point energy unless they say so. PET-MAD ran with D3 dispersion. The slab is Ir150, with its lowest 100 atoms held, in a cell of 1.61 nm² by 32.5 Å, with a dipole correction. Its k-mesh is 2×2 shifted for structures and 3×3 shifted for energies, which are extrapolated from a Gaussian smearing of 0.2 eV. Each energy had a search for lower electronic states. rev-vdW-DF2's also tested for a magnet, and the other methods have spin only where it found one. In a bond or a structure the slab's atoms are marked (s) and the layer's (l), and z is from the slab's highest atom under the layer alone. Atoms count as bonded within 1.22 times the sum of their covalent radii plus 0.1 Å, and hollows of different stacking aren't told apart. Wavenumbers are with the slab held still, so by the reduced mass the stretch of a bond to one of its atoms is too low, by up to about half where that atom is much the lighter. The layer is held still too, so the stretch of a heavy atom's bond to one of its light atoms can be several times too low. The layer's copies are spectators, and whatever the equation names is added to them. Every structure has that same count, which stay whole on the slab but are arranged anew, and its energy is taken against the layer alone, as its own search arranged it, which needn't be the lowest way. What is added can squeeze the spectators into the rest of a small cell, which can cost more than on a wide face at this coverage. Only a metal atom that is added, bare or in a complex, may bond to spectators, and not if one of its ligands is their like. Any other bond to one counts as another species, and so as another step. Whether such a layer would form, or last at a process's temperature, isn't tested here.", "the_layer_alone_in_rev-vdW-DF2": {"copies_by_their_bonds": {"C to 1 Ir": 9}}, "known_errors": ["Against 9 binding energies of H, O and small molecules on Ru, Rh and Ir, derived from measurements, the mean absolute error was 0.33 eV (29% of the mean size) in rev-vdW-DF2, 0.49 (43%) in r²SCAN+rVV10, 0.33 (29%) in optB88-vdW and 0.29 (25%) in RPBE. In rev-vdW-DF2, all of them were too strong. RPBE's error is mostly that of NH₃ and two alkanes, which it binds too weakly or not at all. In rev-vdW-DF2, 7 differences between them of over 0.2 eV (0.61 on average) were 25% off, and 100% had the right sign. So rev-vdW-DF2 missed our pass mark (0.2 eV and 25%, with differences under 50% off and 85% right in sign). Trends between faces are barely tested. No measured case had a halogen, a precursor or a large ligand, or was on Mo or a compound.", "In all 26 whole reactions that were checked against tabulated enthalpies (of metal halides, carbonyls and RuO₄), all four methods put the way from the gaseous precursor to the film too far uphill, by a mean 1.6 to 1.9 eV a molecule (47% to 57% of the mean size). Their spread doesn't show this error, and how it's shared among the steps is unknown.", "That check is of clean faces. Among spectators only two values were checked, water's binding among O on Ru and CO's barrier to burning among O on Rh (with 0.44 of a layer, against the measured 0.5), and the mean absolute error was 0.18 eV (20% of the mean size) in rev-vdW-DF2, 0.33 (37%) in r²SCAN+rVV10, 0.18 (21%) in optB88-vdW and 0.27 (30%) in RPBE. These are too few for a pass.", "A lower arrangement may exist. A fragment that is no step's reactant has seldom had such a start.", "Of 161 random states and tops on covered faces, a search twice as long from another seed found one lower by over 0.1 eV for 29 (18%), by 1.12 eV at most, and only a higher one for 25. It found one for 1 of the 2 that had none.", "In 14 random cases with no spin in the narrower cells, VASP's r²SCAN+rVV10 gave the saddles' heights over their two ends within 0.008 eV of this program's on average (1.0% of their mean size), and 0.04 eV at worst."], "search": "The learned potential PET-MAD relaxed 56 starts, and then 48 changes to the lowest. The starts brought the free molecule down onto the layer or into a hole in it, or took its poses from the clean face, so a lower form may lie behind a barrier. One more had DFT's state on the clean face, held while the spectators settled. Another learned potential relaxed the lowest again. DFT relaxed 6 of the proposed structures.", "reaction": "IrH(PF3)4(g) → IrH(PF3)4*", "its_energy_eV": {"covered": {"rev-vdW-DF2": -0.54, "r²SCAN+rVV10": -0.81, "optB88-vdW": -0.86, "RPBE": 0.57, "range": "1.43 eV, 206% of their mean size (0.32 eV without RPBE)", "signs": "differ, but only by RPBE's"}, "clean": {"rev-vdW-DF2": -0.65, "r²SCAN+rVV10": -0.96, "optB88-vdW": -0.89, "RPBE": 0.45}}, "rise_from_the_clean_face_eV": {"rev-vdW-DF2": 0.11, "r²SCAN+rVV10": 0.15, "optB88-vdW": 0.03, "RPBE": 0.12, "range": "0.12 eV, 117% of their mean size (0.12 eV without RPBE)", "signs": "too near zero to tell"}, "in_rev-vdW-DF2": {"bonded": "it lies clear of the slab", "bonded_on_the_clean_face": "no bond to the slab", "bonds_to_the_slab_Å": "none, and the nearest contact is 3.54 Å", "own_bonds_Å": {"Ir1–P3": 2.22, "F2–P3": 1.57, "P3–F4": 1.58, "P3–F5": 1.58, "Ir1–P7": 2.23, "F6–P7": 1.57, "P7–F8": 1.57, "P7–F9": 1.58, "Ir1–P11": 2.25, "F10–P11": 1.57, "P11–F12": 1.57, "P11–F13": 1.57, "Ir1–P15": 2.22, "F14–P15": 1.58, "P15–F16": 1.58, "P15–F17": 1.57, "Ir1–H18": 1.63}, "bader_charge_e": -0.03, "bader_charges_e": {"Ir1": -0.2, "F2": -0.79, "P3": 2.46, "F4": -0.79, "F5": -0.81, "F6": -0.79, "P7": 2.46, "F8": -0.79, "F9": -0.8, "F10": -0.79, "P11": 2.44, "F12": -0.79, "F13": -0.79, "F14": -0.81, "P15": 2.46, "F16": -0.79, "F17": -0.79}, "work_function_eV": {"the_layer_alone": 6.1, "with_it": 5.9}, "wavenumbers_cm-1": "10 16 17 20 22 24 25 35 41 44 49 65 66 73 75 175 182 185 200 204 218 221 223 224 251 252 257 339 346 348 354 356 364 366 372 482 482 491 511 705 737 793 798 819 826 827 828 836 838 844 860 862 902 2075", "to_the_nearest_spectators_Å": ["F17–O(l) 2.95", "F5–C(l) 3.09", "F9–O(l) 3.31"], "structure_Å": "Ir1 0.00 0.00 4.99; F2 2.60 2.07 4.93; P3 1.07 1.92 4.62; F4 0.59 3.24 5.33; F5 1.09 2.45 3.13; F6 0.49 -3.23 5.59; P7 1.11 -1.94 4.93; F8 2.54 -2.05 5.59; F9 1.46 -2.55 3.52; F10 -1.47 0.20 7.96; P11 -0.08 0.15 7.24; F12 0.59 1.39 7.94; F13 0.58 -0.99 8.09; F14 -2.68 0.32 3.15; P15 -2.19 0.05 4.63; F16 -3.09 1.12 5.36; F17 -3.10 -1.21 4.93; H18 0.07 -0.13 3.36; O(l) -5.26 -1.15 2.94; C(l) 3.43 3.97 1.80; O(l) 0.59 -5.70 2.98"}, "doubts": ["Some of these results are doubtful; see the notes after them."], "notes_on_the_results": {"doubts": ["In rev-vdW-DF2 2 of 6 starts of IrH(PF3)4* didn't stay as they were. The lowest of those became Ir(PF3)4* + H*, 0.73 eV above the given state, which may be short-lived.", "In rev-vdW-DF2 2 of 4 starts of IrH(PF3)4* on the clean face didn't stay as they were. The lowest of those became Ir(PF3)3* + PF3* + H*, 3.30 eV below the given state, which may be short-lived."]}, "run_times": ["a search for a fragment's layers with the learned potential PET-MAD (212 atoms): 5,103 s on 16 vCPUs (AMD EPYC).", "anneals by molecular dynamics, and relaxations with a learned potential, and not DFT (168 atoms): 141 s on one shared H100.", "relaxations with a learned potential, and not DFT, 2 runs (168 to 186 atoms): 1 to 2 s each on one shared H100.", "rev-vdW-DF2 relaxation of a slab in our DFT code, 10 runs (168 to 186 atoms): 200 to 2,946 s each on 16 vCPUs (AMD EPYC, Intel Xeon).", "a run of our DFT code that needed more memory, 3 runs (168 to 186 atoms): 357 to 2,069 s each on 16 vCPUs (Intel Xeon).", "rev-vdW-DF2 single point on a slab in our DFT code, with a search for lower electronic states, 3 runs (168 to 186 atoms): 722 to 1,450 s each on 32 vCPUs (AMD EPYC, Intel Xeon).", "a search for a fragment's poses with the learned potential PET-MAD (168 atoms): 2,019 s on 16 vCPUs (AMD EPYC).", "a search for a fragment's poses among spectators with the learned potential PET-MAD (186 atoms): 1,557 s on 16 vCPUs (Intel Xeon).", "a search for spectators' places around a held fragment with the learned potential PET-MAD (186 atoms): 216 s on 16 vCPUs (AMD EPYC).", "r²SCAN+rVV10 single point on a slab in our DFT code, with a search for lower electronic states, 2 runs (168 to 186 atoms): 895 to 1,300 s each on 16 vCPUs (AMD EPYC, Intel Xeon).", "optB88-vdW single point on a slab in our DFT code, with a search for lower electronic states, 2 runs (168 to 186 atoms): 353 to 369 s each on 16 vCPUs (AMD EPYC, Intel Xeon).", "RPBE single point on a slab in our DFT code, with a search for lower electronic states, 2 runs (168 to 186 atoms): 244 to 303 s each on 16 vCPUs (AMD EPYC).", "rev-vdW-DF2 single point on a slab in our DFT code, with a search for lower electronic states (168 atoms): 229 s on 16 vCPUs (Intel Xeon).", "rev-vdW-DF2 force constants of an adsorbate by finite differences in our DFT code, 3 runs (186 atoms): 2,172 to 4,619 s each on 16 vCPUs (AMD EPYC, Intel Xeon)."]}